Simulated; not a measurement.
{"formula": "MgP4", "space_group": "P2_1/c", "property": "barrier to an ion's migration", "of": {"ion": "Mg", "charge": 2, "mechanism": "interstitial", "path": "the easiest that leads in all three directions"}, "method": {"name": "r²SCAN in a supercell, on paths from nudged elastic bands in the learned potential PET-MAD", "program": "The DFT code, with UPET 0.3.1 and ASE 3.30 for the paths", "known_error": "For insulators' own interstitials we have compared only four barriers with measurements, and plain r²SCAN was 0.2 to 0.4 eV too low for F in three fluorites, and 0.06 for Ag in AgBr; the highest of those barriers is about 1.0 eV."}, "notes": ["The barrier is the least energy, above the lowest form of one isolated interstitial, at which the hops that were found join into one network in three directions. The energy to make the interstitial, its binding to other defects, and zero-point motion are left out.", "The supercell has 60 atoms and repeats every 10.2 Å, with the crystal's lattice held. The interstitial is made by adding Mg²⁺, against a uniform background charge, so no polaron goes with it.", "The potential's own figures and the hops' lengths come from structures that the learned potential PET-MAD relaxed and DFT didn't. The potential was trained on r²SCAN, and has no notion of charge.", "The search follows a limited number of forms and hops, and can miss a lower path.", "Fixed settings of the search for hops, unless a run says otherwise: BFGS relaxes the defect's forms to 0.015 eV/Å or for 150 steps, whichever comes first. Each hop is first relaxed halfway along, in up to 5 of the roomiest ways past the atoms in between. Only hops that may bear on a barrier, and a few more, get a band, by one of those ways. Another way gets one only if its middle lies below that band's top, so a lower way can be missed. A band starts with 5 to 9 images between its ends, and has springs of 1 eV/Å² and the improved tangent. FIRE moves it to 0.3 eV/Å or for 25 steps, and then, with its top image climbing and looser limits for the others, to 0.04 eV/Å or for 80 steps. A band that passes a resting place is split there. A top image that hasn't settled is then moved on its own, by BFGS. A hop is given up if its ends relax to other places, if over 0.12 eV/Å is left on its top image, or if an atom jumps over 2.2 Å between images. In a larger cell BFGS relaxes each form and saddle to 0.01 eV/Å or for 110 steps, with a saddle kept from moving along its unstable mode, or along its band if none is found. It counts as lost there if its fastest atom's distance to one of its 4 nearest neighbours changes by over 0.3 Å. Any band still running 120 minutes into the search is stopped, and so is any relaxation at 180 minutes.", "Fixed settings of the denser bands in PET-MAD: up to 12 hops that still have no saddle, and may decide the easiest path or the barrier that was asked for, get such bands from two starts, and keep the lower. Those have 7 to 35 images between their ends, whatever number the run has set, and springs of 5 eV/Å². FIRE moves them whole for up to 250 steps, and only then do their top images climb, by BFGS. They are given up 220 minutes into the search, and in this potential the search's other two limits on time are 180 minutes longer than usual.", "Fixed settings of DFT's correction of a hop: it takes up to 10 quasi-Newton steps, which start from the potential's force constants and move no atom over 0.2 Å. They end once the next is predicted to change the energy by under 0.02 eV, or 0.06 after the last that is allowed, and that change is added. A saddle whose first forces reach 0.15 eV/Å (rms) is also tested by a step off it, if any step is left."], "caution": "Some of these results are doubtful; see the notes after them.", "structure": {"cell": {"a": 5.176, "b": 5.104, "c": 7.56, "beta": 98.76}, "sites": [["Mg", "2a", 0, 0, 0], ["P", "4e", 0.2536, 0.206, 0.7536], ["P", "4e", 0.3975, 0.6086, 0.0994]], "relaxed_in": "r²SCAN", "starting_structure": "a measured one from the Crystallography Open Database"}, "values": {"barrier_in_all_three_directions_eV": 1.2, "hops_calculated_in_DFT": [{"between": "form B and form C", "atoms_move_by_Å": [2.66, 2.48], "saddle_above_the_lowest_form_eV": 1.2}, {"between": "form B and form C", "length_Å": 3.09, "direction": "along ⟨122⟩", "saddle_above_the_lowest_form_eV": 1.2}, {"between": "form B and form B", "atoms_move_by_Å": [2.66, 2.66], "saddle_above_the_lowest_form_eV": 1.2}], "energy_above_the_lowest_form_eV": {"form A": 0.0, "form B": 0.2}, "neighbours_of_the_ion_that_moves_farthest": {"at_the_limiting_saddle": "3 P at 2.37 to 2.70 Å and 1 Mg at 2.66 Å", "nearest_other_atom_there": "P at 2.87 Å", "nearest_P_there_had_they_not_moved": "1.90 to 2.83 Å"}, "by_the_learned_potential_alone": {"barrier_in_all_three_directions_without_size_correction_eV": 1.11, "energies_along_the_limiting_hop_without_size_correction_eV": [0.12, 0.19, 0.48, 0.91, 1.11, 0.91, 0.53], "limiting_hop_bows_by_Å": 0.4}}, "ground_state": {"method": "r²SCAN", "program": "dft", "energy_above_hull_meV_per_atom": 0, "magnetic_order": "none"}, "notes_on_the_results": {"notes": ["As the potential relaxes it in this supercell, without DFT, the interstitial can rest in several forms. Form A is at (0.50, 0.00, 0.00), with 6 P at 2.44 to 2.75 Å and 2 Mg at 2.98 Å. Form B, which is 0.12 eV higher, is at (0.80, 0.30, 0.18), with 6 P at 2.45 to 2.75 Å and 2 Mg at 2.89 to 2.96 Å. Form C, which is 0.53 eV higher, is at (0.01, 0.02, 0.47), with 5 P at 2.42 to 2.64 Å and 2 Mg at 2.88 to 2.98 Å.", "The path also needs 2 other kinds of hop, with lower saddles, which this calculation left to the potential. As the potential relaxes it, form C has equivalent places 0.5 Å apart, which the search counts as one. No saddle was sought for the step between them, so if the path needs that step, the barrier may be higher.", "The barrier isn't corrected for the strain between the defect and its periodic copies, which is often worth 0.1 eV. The potential's correction, from a cell of 300 atoms (16.3 Å), wasn't applied, since not every form and saddle could be followed into that cell.", "On the potential's interstitial and saddle, r²SCAN found forces of 0.09 eV/Å (rms). Relaxing them in r²SCAN moved atoms by up to 0.19 Å. That took 1 step for the interstitial and 1 step for the saddle.", "Of 33 candidate hops, the potential has a finished band for 24. The search dropped 2 of the 33 beforehand, for lying over about 5 eV halfway or for sliding to another resting place. With no correction for the cell's size, it has the limiting hop's top at 1.11 eV. The lowest hops that this calculation left to the potential are one from form B to form B, in which 2 atoms move together, by 2.42 and 2.42 Å, with its top at 0.65 eV; one from form A to form B, of 2.44 Å, at 0.67 eV; one from form A to form A, in which 2 atoms move together, by 2.59 and 2.59 Å, at 0.68 eV. Those with no finished band include one from form A to form C, of 3.51 Å, whose roughly relaxed middle lies at 1.34 eV.", "The easiest path, which crosses the crystal along a, takes 0.61 eV with a size correction, by a calculation that rests partly on structures which only the potential relaxed.", "In the supercell the potential has 0.67 eV for the saddle that limits its own easiest path, and on the same structures, with no atom moved, a second potential, PET-OMat, has 0.59 eV.", "The remaining notes are on the crystal's structure and ground state.", "At its size, the gap in r²SCAN is typically 20 to 40% too narrow, by our tests, and can be under half the real one."]}, "run_times": {"this_property": ["The learned potential PET-MAD, relaxations and nudged elastic bands for an interstitial's hops, then single points of the smaller cell in PET-OMat (61 atoms, at least 24 paths, minima and saddles relaxed again with 301 atoms): 92 min on 16 vCPUs (AMD EPYC).", "The learned potential PET-MAD, finite-difference Hessian to precondition DFT's steps, 5 runs (61 atoms): 38 to 64 s each on 4 vCPUs (AMD EPYC), summing to 4.0 min.", "r²SCAN single point, 10 runs (61 atoms, 6 k-points, charged cell): 10 to 25 s each on 16 vCPUs (Intel Xeon), summing to 2.4 min.", "Together these used 25 vCPU-hours."]}}